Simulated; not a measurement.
{"formula": "RbPu3Br8", "space_group": "Pm-3m", "property": "band gap", "method": {"name": "HSE06, without phonons or spin–orbit coupling", "program": "dft"}, "notes": ["HSE06 exaggerates a metal's splitting of the spins, and can make a half-metal of one that really has no such gap, or no moments.", "The calculation keeps the crystal's symmetry, so it could miss a gap that needs orbitals or charges to order, or atoms to pair.", "The remaining notes are on the crystal's structure and ground state.", "A partly filled 5f shell has several states in r²SCAN, and a calculation can end in one that is up to 0.1 eV per atom above the lowest, with another gap and another ranking of the magnetic orders. In our tests, r²SCAN's volumes for metals with moments on plutonium ran from 6% too small to 10% too large. In our tests, r²SCAN put plutonium's dihalides, Pu₂Cl₅ and Pu₂Br₅ 50 to 150 meV per atom below mixtures of the metal and the trihalide. That is doubtful, since a study of the phase diagram of Pu and PuCl₃ found no lower chloride (Los Alamos report LADC-5728).", "The ground state's moments on plutonium are the spins alone, without the orbital moments that spin–orbit coupling brings. The real moments on plutonium, and their order, may be quite different, and in many such metals they vanish.", "Without a U, r²SCAN+rVV10 can turn an insulating oxide or halide with moments into a metal.", "r²SCAN+rVV10 can give a metal moments that are too large, or that the real one lacks, and can choose the wrong order."], "caution": "Some of these results are doubtful; see the notes after them.", "structure": {"cell": {"a": 7.311}, "sites": [["Rb", "1a", 0, 0, 0], ["Pu", "3c", 0, 0.5, 0.5], ["Br", "8g", 0.259, 0.259, 0.259]], "relaxed_in": "r²SCAN+rVV10", "starting_structure": "a calculated one from the Alexandria database"}, "values": {"band_gap_eV": 0.0, "gap_of_one_spin_eV": 5.02}, "ground_state": {"method": "r²SCAN+rVV10", "program": "dft", "energy_above_hull_meV_per_atom": 13, "band_gap_eV": 0.0, "band_gap_with_spin_orbit_eV": 0.0, "magnetic_order": "ferromagnetic", "kind_of_order_is_decided_in_this_method": false}, "notes_on_the_results": {"notes": ["The bands touch, cross or nearly do, so any gap is under 0.05 eV.", "The band edges aren't followed once the gap has closed, so how far the bands overlap or have crossed is unknown.", "It is a half-metal in HSE06: the minority spin has a gap of 5.02 eV, with the Fermi level about 3.2 eV above the gap's lower edge.", "HSE06's state is the lower of two that were found with the d or f orbitals filled differently, by 3 meV per atom.", "In r²SCAN+rVV10 it is a half-metal too.", "The remaining notes are on the crystal's structure and ground state.", "The crystal's relaxation began in space group R-3m with 12 atoms in the primitive cell, and ended within 0.03 Å of the higher symmetry of space group Pm-3m.", "The crystal's strongest bonds, judged by their lengths, formed layers before its relaxation, and now form a three-dimensional network.", "The magnetic order is undecided, since the lowest states are too close to rank with confidence.", "The ground state's Fermi level lies about 0.1 eV below a gap of about 0.5 eV, with 1 hole between them for every 12 atoms. DFT can miss strong correlation in the 5f bands of plutonium, so the real states at the Fermi level may be quite different."], "on_the_method": {"known_error": "In our tests HSE06 and r²SCAN disagreed on which magnets are half-metals, as on Co₂MnSi and Co₂FeSi, and we have no test of one spin's gap against measurement."}}, "run_times": {"this_property": ["HSE06 single point with band energies (12 atoms, 54 k-points, bands at 5 k-points, spin-polarised): 5.9 min on 16 vCPUs (AMD EPYC).", "HSE06 single point with band energies (12 atoms, 54 k-points, bands at 5 k-points, spin-polarised): 48 min on 32 vCPUs (Intel Xeon).", "PBEsol+U single point, 5 runs (12 atoms, 2×2×2 k-mesh, spin-polarised): 15 to 63 s each on 4 vCPUs (Intel Xeon), summing to 2.7 min.", "PBEsol+U search for the lowest filling of the orbitals (12 atoms, 2×2×2 k-mesh, spin-polarised, light settings): 5.1 min on 4 vCPUs (Intel Xeon).", "Together these used 28 vCPU-hours."]}}